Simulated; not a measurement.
{"title": "A matched pair for the selective deposition of Ru: Ru(EtCp)₂, with BuSH as the inhibitor, on Co(0001) and on SiOCH", "precursor": "Ru(EtCp)₂ [bis(ethylcyclopentadienyl)ruthenium]", "inhibitor": "BuSH [butanethiol]", "co-reactant": "H₂ [hydrogen]", "series": ["Selective deposition: Ru(EtCp)₂ [bis(ethylcyclopentadienyl)ruthenium], after BuSH [butanethiol], on two surfaces. The first is each member in turn, and the second is methylated amorphous SiO₂ (a model of SiOCH), with 2.8 Si–CH₃ and 1.4 OH per nm²", "Selective deposition: Ru(EtCp)₂ [bis(ethylcyclopentadienyl)ruthenium], after each inhibitor, on two surfaces. The first is bare Co(0001), and the second is methylated amorphous SiO₂ (a model of SiOCH), with 2.8 Si–CH₃ and 1.4 OH per nm²"], "method": "Plane-wave PAW DFT, on periodic slabs. Learned potentials quenched any glass and proposed the poses and paths, and r²SCAN+rVV10 refined the lowest, so it gives the structures, bond lengths and charges. The other functionals' energies are single points on those structures, with hybrids only where the slab has a gap. A lower pose or path may exist, and only a few sorts of first reaction were searched. On a layer those were up to three sorts at what is left of the surface, and one attack on the inhibitor.", "known_errors": "Such calculations failed our test of whether they predict a measured selectivity. A kinetic rule, which we fixed beforehand, turned their energies into a call of growth on one surface, on the other, or with no selectivity. It was right for 22 of 50 published cases (44%), where always saying “no selectivity” is right for 25. Of the 25 selective cases it got 6 and had 3 backwards, and it called 9 of the other 25 selective. Where all the functionals agreed it was right for 19 of 38. On 24 further cases it got 11, as does that same guess. This tests the slabs, the energies and that rule together, and says nothing of any one energy's accuracy. The simpler comparisons of rates that are given here weren't tested themselves, and neither they nor the methods' agreement should be read as a forecast of whether or where a film grows. Each surface is one small, ideal patch, which is taken to stay as it is. A rate is that of the most reactive site that was found, however scarce, so a face with few such sites can seem as reactive as one with many. Steps, grain boundaries, dirt, later reactions, the precursor's decomposition in the gas and the growth of nuclei are left out, so a ratio of first steps' rates isn't a film's selectivity. This method's transition states missed our check against measurements: r²SCAN+rVV10 put 18 of 19, mostly of small molecules on silicon and metals, lower against the gas than experiments do, and was off by 0.38 eV on average (76% of their mean size, or 3.7 decades in a rate at 250 °C), and rev-vdW-DF2 by 0.30 eV (59%). A second check judged r²SCAN+rVV10's mean errors by pass marks that we fixed beforehand. Its measurements are mostly of small molecules, and its desorptions mostly of weakly bound ones, near 200 K. The 55 free-energy barriers to desorption from metals were 22% off, mostly too high, which passes, but is no better than guessing one value for all (rev-vdW-DF2 was 30% off, mostly too low, and misses). Without Au and Ag r²SCAN+rVV10's error is 32%, which would miss. The 31 on bare oxides and graphite were 18% off, which passes (rev-vdW-DF2 was 29% off, and misses). The 20 prefactors of desorption were 1.5 decades off, mostly too high, which only just passes, but is no better than guessing one value for all. The 16 free-energy barriers to a first reaction on metals were 26% off, mostly too low, which misses (rev-vdW-DF2 was 26% off, mostly too low, and misses). The 14 free-energy barriers to a layer's decomposition on metals were 51% off, mostly too high, which misses, and is no better than guessing one value for all (rev-vdW-DF2 was 50% off, and misses). The worst was four times too high, in a perfect layer that left its fragments no free site, and 3 more layers gave no value. The 10 chances that a precursor reacts at a collision were 4.2 decades off, too high in 8, which misses, and is no better than guessing one value for all (rev-vdW-DF2 was 4.0 decades off, too high in 8, and misses). About half of those references are our estimates from the dose that saturates a face, whereas the calculation is for its best site. The 12 chances that H₂ or CH₄ reacts at a collision with a metal were 1.6 decades off, too high in 12, which passes (rev-vdW-DF2 was 1.0 decades off, too high in 10, and passes). The 43 full layers' densities were 27% off, which misses. On metals the outcome was right for 42 of 43 molecules that react on heating, and 18 of 27 that leave whole, which misses. Another 5 of its slowest cases hadn't ended. No rate was checked for a precursor of Mo, Ru or Hf, on a native oxide, or for any precursor on a layer. The SiOCH slab may not be in its lowest form. ", "definitions": "Energies are electronic ones, in eV, with no zero-point term. A binding energy, a top and a reaction energy count from the surface and the molecule apart, and are negative where they lie lower. A reaction's top is its highest saddle, or what stands in for one, and its products may lie higher still. Its barrier is that top above the whole molecule's bound state, as it's given. No barrier was searched between that state and the gas or a path's start, so the desorption barrier is taken as the binding's size. A reaction's values are those of the site where its path was followed, and its product may lie lower at another. A table of the fastest reaction's rates takes each method's own fastest at each temperature. But on a layer each reaction's way in from the gas was followed too, and gives the top where it's the harder step. A layer's loss counts from the intact layer, with any co-reactant apart. It's that of one of the better-held molecules, so a weaker one may go sooner, and the last ones later. A method that has no value for it is given r²SCAN+rVV10's in the fates. Those and the uptakes are a freshly dosed layer's, before any co-reactant. A star marks what is bound to the surface, and ·H a molecule or ligand that has taken up a hydrogen.", "rates": {"about": "Rates are by transition-state theory, from each named method's energies on r²SCAN+rVV10's structures, with a value for each temperature. The spread is the range of the methods' logarithms. rev-vdW-DF2 and optB88-vdW are close kin, so their agreement shows little. Gases are ideal, with their translation, rigid rotation, symmetry number and spin. Calculated vibrations are r²SCAN+rVV10's harmonic ones, of the whole molecule and of the surface's light atoms that it engages. A small imaginary one counts as real, and any under 50 cm⁻¹ is raised to that. Estimated vibrations come from a rule of ours, which turns a gas's rigid motions into soft vibrations and is fitted to calculated ones, so their prefactors are only typical ones. On 919 calculated states, most of them outside that fit, it misses the free energy's thermal part by 12% on average (about 13-fold in a rate at 280 °C), and by far more with bulky ligands, so it's shifted to match a like calculated state where there is one. For a bulky precursor that is bonded or reacting on an insulator's layer, that shift instead comes from fits of ours to how tightly its structure is held, made on about 4,000 calculated states. With each face left out in turn, they miss those states' thermal part by 5% on average (about threefold in a rate at 250 °C). They're less sure in the most crowded states, and at a top that is no saddle. On a conductor's layer the same fits are used, and are less sure, since they were made on insulators. They're corrected there by half of their mean miss on the clean face, for that precursor or else for others. Every site is taken to cover 0.2 nm², to match the calculated one, to ignore its neighbours and to trap each molecule that strikes it while it's empty. Desorption follows from that by detailed balance. “At once” marks a constant over kT/h, about 10¹³ s⁻¹, where this theory fails and no spread is given. A reaction's rate is how fast an unreacted site is converted for good, if that were its only reaction. A product can fall back until its by-product leaves, or until a further step uses it up, which is assumed to take a second. Only the time that a site spends unreacted is counted, so a rate can exceed that step's. A layer's group that leaves as a molecule counts as lost only once it's in the gas. An H atom that splits off an arriving molecule on a metal is assumed not to return. The rate includes the wait for a molecule, so it can't exceed the collisions, and methods that all reach that limit may still differ on the barrier. Tunnelling, other conformers and a weakly bound molecule's free gliding are left out, so the spread isn't the whole error. These are single steps on an ideal face, and not rates of growth.", "celsius": [150, 250, 350], "pressures_Pa": {"precursor": 10, "inhibitor": 100, "co-reactant": 100}}, "surfaces": {"Co(0001)": {"is": "bare Co(0001)", "work_function_eV": {"r²SCAN+rVV10": 5.11}}, "SiOCH": {"is": "methylated amorphous SiO₂ (a model of SiOCH), with 2.8 Si–CH₃ and 1.4 OH per nm²", "note": "This is one patch of 1.5 nm² of one glass, whose sites differ from each other and from other patches'. It has strained small rings, and hollows about 5 Å deep. Its methyls are all on top, where a real low-k film also has them inside, and often pores.", "slab's_band_edges_from_the_vacuum_eV": {"r²SCAN+rVV10": {"highest_filled": -7.73, "lowest_empty": -1.43}, "HSE06-D3(BJ)": {"highest_filled": -8.57, "lowest_empty": -1.24}}}}, "precursor_on_the_clean_surfaces": {"Co(0001)": {"cell": "0.84 nm², 64 atoms before the gas, 3×3 k-points and 510 eV", "doubts": ["Some of these results are doubtful; see the notes after them."], "whole_molecule": {"held_by": "2 bonds between its C and the face's Co", "shortest_distances_Å": {"its C to the face's Co": 2.28}, "its_most_stretched_bond": "C–H, by 4%", "bader_charge_of_the_bound_molecule_e": -0.12, "binding_energy_eV": {"r²SCAN+rVV10": -1.3, "rev-vdW-DF2": -1.02, "optB88-vdW": -1.13, "spread": "0.28 eV (22%)"}, "vibrations": "calculated", "desorption": {"log10_prefactor_per_second_at_250_C": 17.5, "log10_rate_constant_per_second": {"r²SCAN+rVV10": [2.3, 5.3, 7.2], "rev-vdW-DF2": [5.6, 7.9, 9.5], "optB88-vdW": [4.3, 6.9, 8.6], "spread": [3.3, 2.6, 2.3]}}}, "fastest_reaction_by_r²SCAN+rVV10_at_250_C": {"equation": "Ru(EtCp)₂ → Ru(EtCp)* + EtCp*", "doubts": ["Some of these results are doubtful; see the notes after them."], "sort": "scission of its Ru–EtCp bond", "lengths_at_its_top_Å": {"Ru–C, parting": 2.29}, "vibrations": "calculated", "log10_prefactor_per_second_at_250_C": 12.4, "notes_on_the_results": {"doubts": ["One of its bonds parts where no saddle was located, so its saddle is that of another stage.", "On its path the molecule comes near its periodic image, so the values include that contact.", "Its reaction energy is that of a lower form of the product, to which no way was calculated."]}}, "other_reactions": [{"equation": "Ru(EtCp)₂ → C₁₄H₁₇Ru* + H*, by C–H scission", "doubts": ["Some of these results are doubtful; see the notes after them."], "notes_on_the_results": {"doubts": ["Its saddle is very loose, or another motion's.", "On its path the molecule comes near its periodic image, so the values include that contact."]}}], "notes_on_the_results": {"doubts": ["The bound molecule comes within 2.6 Å of its periodic image, so its energy includes that contact.", "The lowest pose, at -1.28 eV in r²SCAN+rVV10, has one of the molecule's own bonds open. It isn't taken as the bound molecule, as a reaction's path opens such a bond on its way. That can be easy, and a molecule that settles in that pose is held more firmly, and may face higher barriers, than is given."]}}, "SiOCH": {"cell": "1.45 nm², 109 atoms before the gas, 1×1 k-points and 540 eV", "whole_molecule": {"held_by": "no bond or hydrogen bond, going by distances", "shortest_distances_Å": {"its C to the face's H": 2.1}, "bader_charge_of_the_bound_molecule_e": 0.03, "binding_energy_eV": {"r²SCAN+rVV10": -0.84, "rev-vdW-DF2": -0.77, "optB88-vdW": -1.1, "HSE06-D3(BJ)": -0.97, "ωB97M-V": -0.9, "spread": "0.33 eV (39%)"}, "vibrations": "calculated", "desorption": {"log10_prefactor_per_second_at_250_C": 17.3, "log10_rate_constant_per_second": {"r²SCAN+rVV10": [8.6, 10.3, 11.4], "rev-vdW-DF2": [9.3, 10.9, 11.9], "optB88-vdW": [5.5, 7.8, 9.3], "HSE06-D3(BJ)": [7.0, 9.0, 10.3], "ωB97M-V": [7.8, 9.6, 10.8], "spread": [3.8, 3.1, 2.6]}}}, "fastest_reaction_by_r²SCAN+rVV10_at_250_C": {"equation": "O–H* + Ru(EtCp)₂ → O–Ru(EtCp)* + EtCpH", "doubts": ["Some of these results are doubtful; see the notes after them."], "sort": "exchange of its EtCp with the face's O–H", "lengths_at_its_top_Å": {"O–H, parting": 1.24, "H–C, forming": 1.35, "Ru–O, forming": 2.17}, "reaction_energy_with_the_by_product_in_the_gas_eV": {"r²SCAN+rVV10": 1.98, "rev-vdW-DF2": 1.89, "optB88-vdW": 1.57, "HSE06-D3(BJ)": 1.96, "ωB97M-V": 2.02, "spread": "0.45 eV (23%)"}, "desorption_barrier_of_the_by_product_eV": {"r²SCAN+rVV10": 1.73, "rev-vdW-DF2": 1.62, "optB88-vdW": 1.71, "HSE06-D3(BJ)": 1.57, "ωB97M-V": 1.57, "spread": "0.16 eV (9%)"}, "vibrations": "calculated", "log10_prefactor_per_second_at_250_C": 12.2, "notes_on_the_results": {"doubts": ["A stretch of its way has no located saddle, and a higher one may lie there."]}}}}, "inhibitor_on_the_clean_surfaces": {"Co(0001)": {"cell": "0.84 nm², 64 atoms before the gas, 3×3 k-points and 510 eV", "whole_molecule": {"held_by": "2 bonds between its S and the face's Co", "shortest_distances_Å": {"its S to the face's Co": 2.2}, "bader_charge_of_the_bound_molecule_e": -0.09, "binding_energy_eV": {"r²SCAN+rVV10": -1.6, "rev-vdW-DF2": -1.4, "optB88-vdW": -1.4, "spread": "0.20 eV (13%)"}, "vibrations": "calculated", "desorption": {"log10_prefactor_per_second_at_250_C": 18.0, "log10_rate_constant_per_second": {"r²SCAN+rVV10": [-0.2, 3.3, 5.6], "rev-vdW-DF2": [2.2, 5.2, 7.3], "optB88-vdW": [2.2, 5.2, 7.2], "spread": [2.4, 1.9, 1.7]}}}, "fastest_reaction_by_r²SCAN+rVV10_at_250_C": {"equation": "BuSH → SBu* + H*, by S–H scission", "sort": "scission of its S–H bond", "lengths_at_its_top_Å": {"S–H, parting": 1.42}, "bader_charge_of_the_gas's_atoms_at_its_end_e": -0.77, "reaction_energy_eV": {"r²SCAN+rVV10": -2.66, "rev-vdW-DF2": -2.42, "optB88-vdW": -2.39, "spread": "0.27 eV (10%)"}, "vibrations": "calculated", "log10_prefactor_per_second_at_250_C": 12.4}}, "SiOCH": {"cell": "1.45 nm², 109 atoms before the gas, 1×1 k-points and 540 eV", "whole_molecule": {"held_by": "1 hydrogen bond between its S and the face's H and 1 hydrogen bond between its H and the face's O", "shortest_distances_Å": {"its S to the face's H": 2.22, "its H to the face's O": 2.27}, "bader_charge_of_the_bound_molecule_e": 0.06, "binding_energy_eV": {"r²SCAN+rVV10": -0.76, "rev-vdW-DF2": -0.75, "optB88-vdW": -0.96, "HSE06-D3(BJ)": -0.87, "ωB97M-V": -0.77, "spread": "0.21 eV (28%)"}, "vibrations": "calculated", "desorption": {"log10_prefactor_per_second_at_250_C": 16.9, "log10_rate_constant_per_second": {"r²SCAN+rVV10": [9.3, 10.8, 11.7], "rev-vdW-DF2": [9.4, 10.8, 11.8], "optB88-vdW": [6.8, 8.8, 10.1], "HSE06-D3(BJ)": [7.9, 9.6, 10.8], "ωB97M-V": [9.1, 10.6, 11.6], "spread": [2.6, 2.0, 1.7]}}}, "fastest_reaction_by_r²SCAN+rVV10_at_250_C": {"equation": "OH* + BuSH → SBu* + H₂O", "sort": "condensation of its S–H with the face's O–H group", "lengths_at_its_top_Å": {"S–H, parting": 1.76, "Si–O, parting": 1.8, "H–O, forming": 1.11, "Si–S, forming": 2.4}, "reaction_energy_with_the_by_product_in_the_gas_eV": {"r²SCAN+rVV10": 0.29, "rev-vdW-DF2": 0.25, "optB88-vdW": 0.14, "HSE06-D3(BJ)": 0.13, "ωB97M-V": 0.24, "spread": "0.16 eV (55%)"}, "desorption_barrier_of_the_by_product_eV": {"r²SCAN+rVV10": 0.32, "rev-vdW-DF2": 0.26, "optB88-vdW": 0.31, "HSE06-D3(BJ)": 0.26, "ωB97M-V": 0.28, "spread": "0.06 eV (19%)"}, "vibrations": "calculated and estimated", "log10_prefactor_per_second_at_250_C": 11.5}, "other_reactions": [{"equation": "BuSH → SBu* + H*, by S–H scission, opening one of the face's Si–O bonds", "r²SCAN+rVV10": {"reaction_energy_eV": -0.4}, "notes_on_the_results": {"doubts": ["At 250 °C its product mostly falls back."]}}]}}, "inhibitor_layers": {"Co(0001)": {"form": "a layer of C₄H₉S from BuSH, held by S–Co bonds (BuSH → C₄H₉S* + ½ H₂)", "molecules_in_the_cell": 9, "molecules_per_nm2": 6.1, "height_Å": 7.9, "bonds_to_the_face": {"S–Co": {"for_each_molecule": 2.9, "mean_Å": 2.28}}, "share_of_the_face_hidden_from_above": 0.99, "widest_opening_from_above_Å": 0.3, "widest_opening_with_one_missing_Å": 2.7, "energy_of_adding_the_first_eV": {"r²SCAN+rVV10": -2.1, "rev-vdW-DF2": -1.96, "optB88-vdW": -1.96, "spread": "0.14 eV (7%)"}, "loss_by_heat": {"equation": "C₄H₉S* → C₄H₉* + S*", "doubts": ["Some of these results are doubtful; see the notes after them."], "reaction_energy_eV": {"r²SCAN+rVV10": 0.88, "rev-vdW-DF2": 0.88, "optB88-vdW": 0.83, "spread": "0.05 eV (6%)"}, "vibrations": "calculated and estimated", "log10_rate_of_crossing_its_top_per_molecule_per_second": {"r²SCAN+rVV10": [2.0, 4.1, 5.6], "rev-vdW-DF2": [2.6, 4.6, 6.0], "optB88-vdW": [2.8, 4.8, 6.1], "spread": [0.8, 0.7, 0.5]}, "notes_on_the_results": {"doubts": ["By r²SCAN+rVV10 at 250 °C its product mostly falls back, so its rate of crossing is an upper limit on its decomposing by this path.", "In C₄H₉S* → C₄H₉* + S* nothing was followed to the gas. Its products lie where the path ended, which may be far above their lowest places. So the molecule may decompose nearly as fast as it crosses that top."]}}, "loss_by_H₂": {"equation": "C₄H₉S* + H₂ → BuSH + H*", "doubts": ["Some of these results are doubtful; see the notes after them."], "reaction_energy_with_the_by_product_in_the_gas_eV": {"r²SCAN+rVV10": 1.58, "rev-vdW-DF2": 1.6, "optB88-vdW": 1.83, "spread": "0.25 eV (16%)"}, "vibrations": "calculated", "log10_rate_per_molecule_per_second": {"r²SCAN+rVV10": [-9.8, -6.8, -5.0], "rev-vdW-DF2": [-10.1, -7.1, -5.3], "optB88-vdW": [-12.5, -8.4, -5.8], "spread": [2.7, 1.6, 0.8]}, "notes_on_the_results": {"doubts": ["Its saddle is very loose, or another motion's.", "This is of H₂'s binding. No bound state of the whole molecule was found."]}}}, "SiOCH": {"no_layer": "No layer was built, since by r²SCAN+rVV10 the whole molecule leaves within a second even at 100 °C, and no reaction that was found would leave a lasting product within an hour at 1 kPa and up to 400 °C."}}, "precursor_on_a_full_layer": {"Co(0001)": {"note": "These take the layer as given, though r²SCAN+rVV10 doesn't show it to stay at 150 or 250 or 350 °C.", "cell": "1.47 nm², with 238 atoms in the slab and its layer, 2×2 k-points and a cutoff of 510 eV", "whole_molecule": {"held_by": "no bond or hydrogen bond, going by distances", "shortest_distances_Å": {"its H to an inhibitor's H": 2.26}, "height_of_its_Ru_above_the_undisturbed_layer's_highest_heavy_atom_Å": 4.0, "bader_charge_of_the_bound_molecule_e": 0.0, "binding_energy_eV": {"r²SCAN+rVV10": -0.5, "rev-vdW-DF2": -0.45, "optB88-vdW": -0.68, "spread": "0.23 eV (46%)"}, "vibrations": "estimated", "desorption": {"log10_rate_constant_per_second": {"r²SCAN+rVV10": ["at once", "at once", "at once"], "rev-vdW-DF2": ["at once", "at once", "at once"], "optB88-vdW": [11.5, 12.8, "at once"]}}}}}, "precursor_on_a_layer_with_one_molecule_missing": {"Co(0001)": {"note": "These take the layer as given, though r²SCAN+rVV10 doesn't show it to stay at 150 or 250 or 350 °C.", "cell": "1.47 nm², with 224 atoms in the slab and its layer, 2×2 k-points and a cutoff of 510 eV", "whole_molecule": {"held_by": "no bond or hydrogen bond, going by distances", "shortest_distances_Å": {"its C to an inhibitor's H": 2.6}, "height_of_its_Ru_above_the_undisturbed_layer's_highest_heavy_atom_Å": 2.6, "bader_charge_of_the_bound_molecule_e": 0.01, "binding_energy_eV": {"r²SCAN+rVV10": -0.58, "rev-vdW-DF2": -0.49, "optB88-vdW": -0.75, "spread": "0.26 eV (45%)"}, "vibrations": "estimated", "desorption": {"log10_rate_constant_per_second": {"r²SCAN+rVV10": [12.6, "at once", "at once"], "rev-vdW-DF2": ["at once", "at once", "at once"], "optB88-vdW": [10.6, 12.1, 13.1]}}}, "fastest_reaction_by_r²SCAN+rVV10_at_250_C": {"equation": "Ru(EtCp)₂ → C₁₄H₁₇Ru* + H*, by C–H scission", "doubts": ["Some of these results are doubtful; see the notes after them."], "sort": "scission of one of its C–H bonds", "lengths_at_its_top_Å": {"C–H, parting": 1.73}, "reaction_energy_eV": {"r²SCAN+rVV10": 0.83, "rev-vdW-DF2": 0.96, "optB88-vdW": 0.57, "spread": "0.39 eV (47%)"}, "vibrations": "estimated", "log10_prefactor_per_second_at_250_C": 12.1, "notes_on_the_results": {"doubts": ["By r²SCAN+rVV10 at 250 °C its H could return within a second, so its rate holds only if that H is carried off.", "Its saddle wasn't followed down to the reactants and the products."]}}}}, "comparison": {"about": "These are calculated steps on ideal slabs, and no forecast of whether or where a film grows, even where the methods agree. A rule that we built on such steps called 22 of 50 published cases of selective deposition rightly (44%), where always saying “no selectivity” gets 25. What follows comes from the same states as the rates above. The precursor's uptake is how often an empty site gains it for at least a second. Where the bound molecule stays that long, every collision is assumed to count, less any that a calculated saddle before that state turns back. Otherwise it's the collisions times the chance of its likeliest reaction that leaves its central atom there. It has a range where a product can fall back or carry that atom off, or where the whole molecule, if it ignored its neighbours, would fill most sites but leaves within a second, as the further step that uses that state up takes a second or no time. Where r²SCAN+rVV10 has a by-product leave within that second, its calculated exit is the further step, and gives no range. By our own criterion the inhibitor stays where a lone molecule takes the layer's form within 100 s at 100 Pa, and then can't return to the gas within a second. A form that loses an H to a metal, or an acidic one to a bare metallic nitride's N or a metal's adsorbed O (whose hop to the metal is assumed), stays instead unless it's over 0.2 eV uphill in free energy, with that H adsorbed or gone as H₂ at 0.1 Pa, and always where we lack the H's energy. The layer is then taken to be complete, unless heat removes one of its molecules, or takes one over the top of a scission on a metal (other than a β hydrogen's), within a second, which may only thin it, and the precursor then has no rate. Nor has it where a form that wouldn't last crosses such a top, or loses one of two fragments other than H, sooner than it returns to the gas. Otherwise, where no form stays the surface is taken to be clean, though a few molecules may still break there, and where only another form does, whose layer wasn't calculated, the precursor has no rate. A layer is full by our own cut-off on what a further molecule gains, and a missing molecule's site is as it was before the inhibitor came. Further bonds, cross-links and reactions of a molecule's leftover ligands are left out, and only a few sorts of loss were searched. A form that has given off a by-product is assumed not to return, though on a hydroxylated oxide it might, by taking a neighbouring OH's proton.", "the_inhibitor's_fate": {"Co(0001)": {"r²SCAN+rVV10": ["thins or decomposes", "thins or decomposes", "thins or decomposes"], "rev-vdW-DF2": ["thins or decomposes", "thins or decomposes", "thins or decomposes"], "optB88-vdW": ["thins or decomposes", "thins or decomposes", "thins or decomposes"]}, "SiOCH": {"r²SCAN+rVV10": ["reacts too slowly to stay", "reacts too slowly to stay", "reacts too slowly to stay"], "rev-vdW-DF2": ["reacts too slowly to stay", "reacts too slowly to stay", "reacts too slowly to stay"], "optB88-vdW": ["reacts too slowly to stay", "reacts too slowly to stay", "reacts too slowly to stay"], "HSE06-D3(BJ)": ["reacts too slowly to stay", "reacts too slowly to stay", "reacts too slowly to stay"], "ωB97M-V": ["reacts too slowly to stay", "reacts too slowly to stay", "reacts too slowly to stay"]}}, "log10_of_the_precursor's_uptake_on_Co(0001)_over_that_on_SiOCH": {"without the inhibitor": {"r²SCAN+rVV10": ["18.8 to 22.8", 18.6, 15.3], "rev-vdW-DF2": ["18.7 to 21.6"], "optB88-vdW": ["14.3 to 18.0", 14.1, 11.1]}}, "at_250_C": {"the inhibitor": "By r²SCAN+rVV10, on Co(0001) the inhibitor thins or decomposes, and on SiOCH it reacts too slowly to stay. On Co(0001) heat breaks up a better-held molecule of the layer in very roughly 10^-4 s (C₄H₉S* → C₄H₉* + S*, +0.9 eV), though its fragments may rejoin. What that leaves can differ from the calculated gap.", "without the inhibitor": "By r²SCAN+rVV10, on Co(0001) the precursor is taken up by reacting (Ru(EtCp)₂ → Ru(EtCp)* + EtCp*), at about 10^4 s⁻¹. On Co(0001) part of that reaction's way has no calculated top, so the rate may be too high. On SiOCH the precursor is taken up by reacting (O–H* + Ru(EtCp)₂ → O–Ru(EtCp)* + EtCpH), at under 10^-10 s⁻¹. On SiOCH part of that reaction's way has no calculated top, so the rate may be too high. Its calculated uptake is at least tenfold faster on Co(0001) by all 3 methods."}}, "run_times": {"about": "Measured hours of all the calculations that this pair draws on, most of which other records share. A card is a GPU.", "programs": ["dft", "dft", "PET-MAD-S 1.6.0", "PET-OMat-S 1.0.0", "simple-dftd3 1.7"], "r²SCAN+rVV10": {"core_hours": 3764.83, "card_hours": 1.53}, "rev-vdW-DF2": {"core_hours": 186.96}, "optB88-vdW": {"core_hours": 192.37}, "HSE06-D3(BJ)": {"core_hours": 0.17, "card_hours": 0.06}, "ωB97M-V": {"core_hours": 0.43, "card_hours": 0.14}, "searches, and other runs": {"core_hours": 925.82, "card_hours": 0.23}}}